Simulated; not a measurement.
{"formula": "NiIn2TiO6", "space_group": "R3", "property": "refractive index and optical absorption", "method": {"name": "r²SCAN+U by independent particles, moved to HSE06's gap, without excitons, local fields, phonons or spin–orbit coupling", "program": "dft", "known_error": "We have no test on magnets, and in our tests on 54 other crystals with direct gaps over 1.2 eV, it missed the refractive index measured below the gap by 3% on average."}, "notes": ["In a magnet one shift for all transitions is crude, and those within an ion's own shell, which colour many such crystals, are missing.", "Spin–orbit coupling, which is left out, may change the gap and this spectrum.", "The onsets share the error of HSE06's gap. In our tests on 44 magnetic insulators of 3d metals, HSE06 missed the measured gap, mostly an edge of absorption, by 0.7 eV on average, and was usually too wide.", "The remaining notes are on the crystal's structure and ground state.", "In our tests on oxides of divalent Mn or Ni, the gap in r²SCAN with a U was mostly too narrow, by up to 1.8 eV.", "r²SCAN+U can choose the wrong magnetic order, or give one to a crystal that really has none."], "structure": {"cell": {"a": 5.286, "c": 14.035}, "sites": [["Ni", "3a", 0, 0, 0], ["In", "3a", 0, 0, 0.2158], ["In", "3a", 0, 0, 0.7115], ["Ti", "3a", 0, 0, 0.4989], ["O", "9b", 0.0052, 0.3776, 0.7682], ["O", "9b", 0.0259, 0.722, 0.5975]], "relaxed_in": "r²SCAN+U (U = 2.4 eV on Ni and 1.4 eV on Ti)", "starting_structure": "a calculated one from the Alexandria database"}, "values": {"refractive_index_at_long_wavelengths": 2.14, "electronic_permittivity": 4.58, "refractive_index_at_589_nm": 2.21, "refractive_index_at_589_nm_by_polarisation": {"across c": 2.23, "along c": 2.16}, "birefringence_at_long_wavelengths": 0.063, "birefringence_at_589_nm": 0.07, "abbe_number": 23, "onset_of_direct_absorption_at_1_per_μm_eV": 4.09, "onset_above_band_gap_eV": 0.24, "onset_of_direct_absorption_at_10_per_μm_eV": 4.37, "direct_absorption_at_589_nm_per_μm": 0, "efficiency_of_an_ideal_solar_cell_0.5_μm_thick_by_direct_absorption_percent": 0.0}, "ground_state": {"method": "r²SCAN+U", "program": "dft", "energy_above_hull_meV_per_atom": 48, "magnetic_order": "antiferromagnetic"}, "notes_on_the_results": {"notes": ["Every transition is moved up by 0.95 eV, which makes the least direct gap 3.91 eV, as in HSE06. The band gap in HSE06 is 3.86 eV, and without phonons nothing is absorbed between the two.", "The transition across r²SCAN+U's least direct gap is weak: its Kane energy 2|p|²/m is 0.61 eV, as a mean over polarisations (0.91 across c and 0.00 along c). That is summed over the 2 transitions within about 0.03 eV of the lowest. The first transition at that point whose mean Kane energy is 1 eV or more lies 0.40 eV higher.", "Some polarisation reaches 1 per μm at 4.02 eV, and at 4.23 eV all of them do, a spread of 0.21 eV. By axis, it is first reached at 4.02 eV across c and 4.23 eV along c.", "Up to 11 eV, the mean ε₂, smoothed by 0.1 eV, has a peak of 5.3 at 7.8 eV."]}, "run_times": {"this_property": ["HSE06 single point with band energies (20 atoms, 32 k-points, bands at 1 k-point, spin-polarised): 68 s on 16 vCPUs (AMD EPYC).", "r²SCAN+U single point with independent-particle optics, 2 runs (20 atoms, 196 k-points, spin-polarised): 34 s (1 k-point for the optics, 50 empty bands) and 16 min (73 empty bands, k·p interpolation between the k-points) on 16 vCPUs (AMD EPYC).", "Together these used 4.8 vCPU-hours."]}}